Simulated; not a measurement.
{"formula": "Tl3GdI6", "space_group": "C2", "property": "Bader charges", "method": {"name": "r²SCAN+rVV10, with Bader's analysis of the density", "program": "our DFT code", "known_error": "In our tests on over 100 crystals, our DFT code's and VASP's mean charges of an element differed by 0.01 e in the median, and by about 0.3 e at most, in perchlorates, where our DFT code's match a calculation with all the electrons."}, "notes": ["A Bader charge is not an oxidation state: in a salt it's usually smaller, and in an alloy it also counts how the atoms share the space.", "Our own script averages the atoms' charges, and gives any maximum of the density on a bond between two like atoms of a non-metal or metalloid to those atoms.", "The values leave out spin–orbit coupling.", "The remaining notes are on the crystal's structure and ground state.", "Without spin–orbit coupling, the gap in r²SCAN+rVV10 of a halide of Tl or Pb is typically about 10% too narrow.", "With spin–orbit coupling a gap in r²SCAN+rVV10 is usually too narrow, so it needn't be nearer the real one than the gap without.", "r²SCAN+rVV10 can choose the wrong magnetic order, or give one to a crystal that really has none."], "caution": "The crystal's structure or ground state is in some doubt; see the notes after the results.", "values": {"mean_charges_e": {"Tl": 0.59, "Gd": 1.87, "I": -0.61}, "mean_basin_volumes_Å3": {"Tl": 33.3, "Gd": 18.5, "I": 52.1}}, "structure": {"cell": {"a": 8.316, "b": 14.651, "c": 7.92, "beta": 112.74}, "sites": [["Tl", "2a", 0, 0, 0], ["Tl", "2a", 0, 0.341, 0], ["Tl", "2b", 0, 0.8455, 0.5], ["Gd", "2a", 0, 0.669, 0], ["I", "4c", 0.2166, 0.6677, 0.7619], ["I", "4c", 0.2446, 0.8148, 0.2469], ["I", "4c", 0.2369, 0.5244, 0.2523]], "relaxed_in": "r²SCAN+rVV10", "starting_structure": "a calculated one, made by putting other elements into a structure from the Materials Project or the Crystallography Open Database and relaxing it with the learned potential PET-OMat"}, "ground_state": {"method": "r²SCAN+rVV10", "program": "our DFT code", "energy_above_hull_meV_per_atom": 27, "magnetic_order": "ferromagnetic", "kind_of_order_is_decided_in_this_method": false}, "notes_on_the_results": {"notes": ["The basins leave out 3% of the cell, where the density is under 0.001 electrons per bohr³.", "The remaining notes are on the crystal's structure and ground state.", "The magnetic order is undecided, since the lowest states are too close to rank with confidence. The spins lie 7.9 Å or more apart and hardly couple, so they would be paramagnetic at all but the lowest temperatures."]}, "run_times": {"this_property": ["Our DFT code, r²SCAN+rVV10 single point with Bader charges (10 atoms, 96 k-points, spin-polarised): 1.8 min on 16 vCPUs (Intel Xeon)."]}}